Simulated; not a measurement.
{"formula": "CsNa2GaF6", "space_group": "R3", "property": "effective masses", "method": {"name": "r²SCAN without spin–orbit coupling or phonons, as the bare bands' conductivity masses, averaged over each edge's carriers at 300 K", "program": "The DFT code and BoltzTraP2 26.3.1", "known_error": "We have no test on bands as narrow as its holes', whose masses depend strongly on the functional, and whose real carriers often hop as small polarons, while in our tests the electrons' masses of 12 semiconductors were 8% off HSE06's."}, "notes": ["A carrier's mass is the harmonic mean over directions.", "The distance to the next band is the least at one k-point, among the states within 0.1 eV of the edge.", "Coordinates of k are in the reciprocal axes of the conventional cell.", "The remaining notes are on the crystal's structure and ground state.", "The gap of a halide in r²SCAN is typically 25 to 35% too narrow, by our tests."], "values": {"electron_mass_mₑ": 0.55, "electron_masses_by_direction_mₑ": {"in the ab plane": 0.57, "along c": 0.53}, "electron_density_of_states_mass_mₑ": 0.55, "effective_density_of_conduction_states_at_300_K_per_cm3": 1e+19, "conduction_bottom_at": "Γ", "distance_to_the_next_conduction_band_eV": 3.01, "hole_mass_mₑ": 14, "hole_masses_by_direction_mₑ": {"in the ab plane": 16, "along c": 10}, "hole_density_of_states_mass_mₑ": 16, "effective_density_of_valence_states_at_300_K_per_cm3": 1.6e+21, "valence_top_at": "near k = (0, 0, 1.2)", "distance_to_the_next_valence_band_eV": 0.0}, "structure": {"cell": {"a": 5.835, "c": 15.842}, "sites": [["Cs", "3a", 0, 0, 0], ["Na", "3a", 0, 0, 0.2147], ["Na", "3a", 0, 0, 0.7359], ["Ga", "3a", 0, 0, 0.5386], ["F", "9b", 0.0473, 0.2969, 0.4757], ["F", "9b", 0.1469, 0.7704, 0.2822]], "relaxed_in": "r²SCAN", "starting_structure": "a calculated one from the Alexandria database"}, "ground_state": {"method": "r²SCAN", "program": "dft", "energy_above_hull_meV_per_atom": 75, "magnetic_order": "none"}, "run_times": {"this_property": ["r²SCAN single point with band energies, 2 runs (10 atoms, 4×4×4 k-mesh): 16 s (bands at 60 k-points) and 16 s (bands at 109 k-points) on 4 vCPUs (Intel Xeon).", "r²SCAN single point with band energies, 3 runs (10 atoms, 4×4×4 k-mesh): from 15 s (bands at 167 k-points) to 20 s (bands at 320 k-points) on 16 vCPUs (Intel Xeon), summing to 50 s.", "BoltzTraP2, band interpolation and Boltzmann transport (10 atoms, 7 bands, 296 irreducible k-points): 7 s on 4 vCPUs (AMD EPYC).", "Together these used 16 vCPU-minutes."]}}